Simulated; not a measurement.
{"formula": "RaSrPb2O6", "space_group": "Pmc2_1", "property": "spin–orbit splittings at the band edges", "method": {"name": "r²SCAN with spin–orbit coupling", "program": "dft", "known_error": "In our tests on 11 semiconductors with no atom heavier than tellurium, r²SCAN's split-off energies were typically 5% under the measured ones (in Carrier and Wei, arXiv:cond-mat/0403409), while its gaps are usually too narrow, and its spin splittings have had only one test against measurement (Sakano et al., arXiv:1205.3005)."}, "notes": ["The bands, and so the gap, were made self-consistent with spin–orbit coupling, with no atom moved.", "Coordinates of k are in the reciprocal axes of the conventional cell.", "The remaining notes are on the crystal's structure and ground state.", "Nearly all the compounds of Ra from which the hull is built are copies of like elements' compounds, so a missing competing phase is likelier than usual."], "values": {"r²SCAN_gap_without_the_coupling_eV": 0.61, "r²SCAN_gap_with_the_coupling_eV": 0.59, "valence_top_at": "near k = (0.22, 0.5, 0.41)", "conduction_bottom_at": "near k = (0, 0.01, 0)", "valence_spin_splitting_meV": 14, "conduction_spin_splitting_meV": 2, "conduction_spin_splitting_coefficient_α_eV_Å": 0.11}, "structure": {"cell": {"a": 8.556, "b": 6.029, "c": 6.055}, "sites": [["Ra", "2a", 0, 0.2434, 0], ["Sr", "2b", 0.5, 0.2529, 0.0611], ["Pb", "4c", 0.2573, 0.2496, 0.5223], ["O", "2a", 0, 0.2982, 0.5212], ["O", "2b", 0.5, 0.1642, 0.4857], ["O", "4c", 0.2289, 0.0385, 0.2325], ["O", "4c", 0.3007, 0.4655, 0.8041]], "relaxed_in": "r²SCAN", "starting_structure": "a guess, made by putting other elements into another crystal's structure, with its cell estimated from like compounds, by learned potentials and a fit to DFT's volumes"}, "ground_state": {"method": "r²SCAN", "program": "dft", "energy_above_hull_meV_per_atom": 20, "magnetic_order": "none"}, "notes_on_the_results": {"notes": ["Without the coupling, neither edge is a threefold level that lies clear of the other bands, so no split-off energy is given.", "Spins at the valence edge: the band's two branches lie 14 meV apart. The edge lies 0.188 Å⁻¹ from the zone-boundary point k = (0, 0.5, 0.5), where time reversal makes them meet, and 50 meV higher than the band there. That is more than the splitting, so the edge has been moved by something else, and no linear coefficient describes it.", "Spins at the conduction edge: the band's two branches lie 2.4 meV apart. The edge lies 0.011 Å⁻¹ from Γ, where time reversal makes them meet, and under 1 meV lower than the band there. Near Γ they part by 2αk, with a linear coefficient α of 0.11 eV Å across [0 0 1] and next to nothing along it. The spins circle round the point at right angles to k, in Rashba's pattern. Their component along any one axis makes up at most 52% of their squared length, with each direction of k weighted by its splitting squared. Rashba's pattern makes up 100% of the spins' squared length, with the same weights.", "The remaining notes are on the crystal's structure and ground state.", "At its size, the gap in r²SCAN is typically 20 to 40% too narrow, by our tests, and can be under half the real one."]}, "run_times": {"this_property": ["r²SCAN+SOC single point with band energies (20 atoms, 72 k-points, with a search for the band edges over many further k-points): 15 min on 16 vCPUs (Intel Xeon)."]}}